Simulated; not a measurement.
{"formula": "KAu2", "space_group": "P6_3/mmc", "property": "optical response and colour of a metal", "method": {"name": "r²SCAN", "program": "dft", "known_error": "In our tests on 21 metals, its reflectance near 633 nm missed the measured one by 4 percentage points in the median, but by 19 to 28 in copper, TiN and AuAl₂, and in an earlier test by 38 in VN."}, "notes": ["The spectrum is that of independent particles, without local fields or spin–orbit coupling. The free electrons' damping isn't calculated, but taken as 0.1 eV. The transitions between bands are smeared by 0.1 eV, and their lifetimes, which would smooth peaks and dips, are left out.", "A reflectance is a flat surface's at normal incidence, and the colour is that of its mirror reflection in daylight. They and ε are means over polarisations. The film is free-standing and has that mean ε, and the sunlight is AM1.5G. The sphere is far smaller than the wavelength, and a value for a range is a mean over photon energy. The dip is the lowest clear local minimum from 390 to 750 nm, and its place is only rough.", "r²SCAN puts the filled d bands of Au too high, so any transitions from them begin too low, in a true metal by some tenths of an eV.", "The lowest plasmon is taken as the first energy at which ε₁ rises through zero with an ε₂ under 2, or under 5 if that zero is sharp."], "values": {"unscreened_plasma_energy_of_free_electrons_eV": 4.86, "least_unscreened_plasma_energy_over_polarisations_eV": 4.79, "polarisation_of_plasmon_and_onset": "none, as they are those of the mean ε", "lowest_plasmon_eV": null, "interband_onset_eV": null, "reflectance_percent": {"450 nm": 47, "550 nm": 37, "633 nm": 36, "650 nm": 41}, "permittivity_at_633_nm": {"ε1": -0.15, "ε2": 6.7}, "dip_in_reflectance": {"wavelength_nm": 600, "reflectance_percent": 29}, "interband_ε2": {"0.5 eV": 37, "0.75 eV": 10, "1 eV": 5.7, "1.25 eV": 6.9, "1.5 eV": 12, "2 eV": 6.0, "3 eV": 8.5, "5 eV": 3.8}, "plasmonic_quality_−ε1/ε2_at_633_nm": 0.02, "colour_CIELAB": {"L*": 67, "a*": -4, "b*": -11, "C*": 12}, "sunlight_absorbed_by_an_opaque_piece_percent": 47, "daylight_through_a_10_nm_film_percent": 42, "width_of_hyperbolic_range_eV": 0.0, "absorption_of_a_small_sphere_in_water_um2_per_um3": {"400 to 700 nm": 23, "700 to 1350 nm": 12}, "mean_interband_ε2_from_800_to_2500_nm": 11}, "structure": {"cell": {"a": 5.659, "c": 9.852}, "sites": [["K", "4f", "1/3", "2/3", 0.0605], ["Au", "2a", 0, 0, 0], ["Au", "6h", 0.833, 0.666, 0.25]], "relaxed_in": "r²SCAN", "starting_structure": "a measured one from the Crystallography Open Database"}, "ground_state": {"method": "r²SCAN", "program": "dft", "energy_above_hull_meV_per_atom": 0, "magnetic_order": "none"}, "notes_on_the_results": {"notes": ["The free electrons' plasma energy is 4.86 eV (4.9 across c and 4.8 along c). The mean ε₁ first rises through zero at 1.97 eV, but with an ε₂ of 6.6 that is too damped to count as a plasmon. The mean ε has no plasmon up to 19 eV.", "Up to 8 eV, the mean ε₂ of the transitions between bands has local peaks of 38 at 0.5 eV, 12 at 1.5 eV and 14 at 2.4 eV. It is already over 1 at 0.3 eV, the lowest energy that is looked at, so no onset is given.", "At 633 nm, depending on the polarisation, it reflects 37% across c and 34% along c, a contrast of 2 points by the unrounded values.", "Between 0.5 and 5 eV, a small sphere of it in water absorbs with its most prominent peak at 1.93 eV, where its cross-section for each volume is 25 μm² per μm³ and ε is −0.61 + 6.1i. By 5 eV that cross-section has risen further, to 90. The sphere's plasmon needs ε₁ near −3.5 and a small ε₂.", "From 3.63 eV to 4.47 eV, ε₁ is negative for one polarisation and positive for another, and that is the widest of several such stretches. But to count as hyperbolic it has to be larger in size than ε₂ in both, and no such range is 0.05 eV wide. Within that stretch it comes nearest at 3.96 eV, where ε is −1.8 + 5.0i across c and 1.2 + 5.6i along c."]}, "run_times": {"this_property": ["r²SCAN single point with independent-particle optics (12 atoms, 320 k-points, 77 empty bands): 40 min on 4 vCPUs (AMD EPYC)."]}}